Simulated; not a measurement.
{"material": "amorphous Si₃₁Te₆₉", "family": "selector and phase-change alloys", "design": {"base": "Te", "second": "Si", "second_percent": 31, "third": null, "third_percent": 0, "fourth": null, "fourth_percent": 0}, "nominal_atomic_percent": {"Si": 31.0, "Te": 69.0}, "method": "One cell of this glass, which learned potentials quenched from the melt and DFT then relaxed. One cell's values scatter about the glass's. The melts were cooled under a load, which was chosen to bring six trial glasses near their measured densities. So fast a quench leaves more disorder than a real glass has, and the composition may really crystallise or unmix. VASP then calculated the cells in r²SCAN+rVV10 at one k-point, without spin. A cell counts as relaxed if no force is over 0.15 eV/Å. A learned potential proposes how the ions follow a strain or a field, and directions in which it slides are pinned. That can leave one cell's modulus a fifth too high. The moduli are Voigt's averages, an upper bound. Neighbours are counted within 0.4 Å of the sum of their covalent radii but not across four-membered rings, and their means are over the atoms. The mean bond length averages each kind of bond's median. The formation energy is from the elements' crystals and molecules, whose runs had their own cutoff and k-meshes, with no correction. The electrons' responses are plain r²SCAN's. The spectrum is of independent electrons on a finer mesh, with the empty bands raised by HSE06's shift. Tauc's line is fitted where α is 100,000 to 400,000 per cm. The index is at 1550 nm, from that spectrum alone. The index leaves out the defects' absorption, below the Tauc gap or under 0.25 eV in r²SCAN. A nearly gapless cell's index can be a fifth from the others'.", "check_against_measurements": {"summary": "Against measurements on chalcogenide films and glasses, this method's mean error, and its root-mean-square error in a change, were: density 3% low and 4% (32 cases, and 1 with no value); Young's modulus 14% low and 20% (32 cases); index 7% high and 11% (18 cases); dielectric constant κ 4% high and 24% (8 cases, and 2 with no value); Tauc gap 22% low and 29% (27 cases). Over amorphous materials of all sorts, they were 1% high and 2% for 50 bond lengths, and 1% high and 13% for 53 coordination numbers. Between like materials the Tauc gap did no better than predicting no change. There were too few cases to judge dielectric constant κ. No formation energy or thermal conductivity was compared.", "properties": {"density": {"bar": "met", "least_change_taken_as_resolved": "10%"}, "Young's modulus": {"bar": "missed, with an error in a change of 20%, against a bar of 13% and 44% for predicting no change", "least_change_taken_as_resolved": "22%"}, "refractive index": {"bar": "missed, with an error in a change of 11%, against a bar of 3.5% and 22% for predicting no change", "least_change_taken_as_resolved": "13%"}, "mean bond length": {"bar": "missed, with an error in a change of 2.7% among films, against a bar of 2% and 22% for predicting no change", "least_change_taken_as_resolved": "4%"}, "mean coordination number": {"bar": "missed, with an error in a change of 13% (15% among films), against a bar of 10% and 69% for predicting no change", "least_change_taken_as_resolved": "17%"}}, "failed": {"Tauc gap, between like materials": "an error in a change of 29%, against a bar of 9% and 24% for predicting no change"}}, "atoms_in_the_cell": {"Si": 31, "Te": 69}, "density_g_per_cm3": 4.506, "youngs_modulus_gpa": 21.043, "mean_coordination": 2.68, "mean_bond_length_angstrom": 2.567, "formation_energy_ev_per_atom": 0.032, "bulk_modulus_gpa": 15.789, "shear_modulus_gpa": 8.234, "failures": [], "structure_from_the_learned_potential": {"cubic_cell_side_angstrom": 15.242, "positions_angstrom": {"Si": [[8.505, 8.869, 1.96], [4.953, 5.035, 10.6], [10.437, 0.19, 11.378], [0.763, 13.504, 15.16], [3.259, 11.665, 1.296], [2.733, 10.334, 14.691], [15.036, 6.007, 3.71], [7.83, 11.225, 4.813], [0.423, 10.232, 7.643], [2.233, 10.068, 10.058], [12.233, 7.994, 1.88], [11.113, 11.191, 3.534], [5.441, 13.621, 6.5], [7.982, 3.021, 10.937], [6.28, 0.854, 4.633], [1.373, 2.117, 13.736], [8.25, 2.396, 13.226], [5.928, 4.624, 4.417], [11.028, 6.964, 8.995], [3.599, 6.23, 3.325], [2.663, 8.261, 2.647], [2.677, 14.795, 14.733], [8.916, 13.663, 11.51], [13.179, 7.583, 9.648], [12.641, 3.0, 4.418], [9.419, 2.844, 4.04], [7.332, 5.881, 13.025], [13.895, 14.592, 14.718], [8.22, 5.372, 10.927], [14.6, 0.374, 6.359], [1.068, 5.864, 11.239]], "Te": [[10.035, 12.25, 5.531], [9.984, 6.916, 1.49], [13.482, 13.444, 6.948], [12.104, 8.984, 4.218], [13.443, 5.178, 5.553], [2.507, 1.734, 0.728], [9.664, 1.723, 9.551], [2.731, 5.414, 9.336], [4.251, 10.197, 3.113], [4.518, 2.592, 4.994], [13.481, 1.879, 8.076], [4.855, 14.039, 4.024], [6.525, 8.755, 0.396], [0.246, 11.602, 9.714], [5.626, 2.636, 10.113], [1.285, 12.839, 2.312], [10.501, 1.308, 13.622], [12.803, 13.06, 12.966], [6.599, 6.567, 9.406], [5.528, 5.273, 2.012], [10.927, 1.644, 5.728], [1.747, 8.251, 11.825], [11.807, 10.762, 8.888], [3.418, 13.787, 7.996], [7.333, 0.043, 6.803], [2.245, 2.71, 7.968], [7.853, 10.323, 11.084], [14.582, 1.363, 4.016], [12.985, 9.665, 0.132], [7.87, 8.743, 4.379], [1.745, 4.519, 3.122], [14.101, 1.756, 13.944], [4.72, 13.485, 0.259], [13.367, 7.542, 13.618], [0.722, 8.332, 4.283], [9.692, 11.611, 12.744], [4.585, 6.4, 5.65], [8.101, 12.678, 9.358], [12.735, 14.647, 10.69], [14.732, 7.865, 7.705], [7.213, 12.565, 2.743], [13.927, 5.345, 10.629], [6.12, 11.204, 6.651], [10.337, 6.579, 11.455], [13.142, 12.392, 2.685], [0.478, 1.636, 9.763], [1.421, 4.673, 13.497], [12.829, 9.367, 11.381], [9.576, 11.146, 1.468], [11.218, 3.463, 2.363], [2.561, 0.367, 12.317], [0.746, 11.485, 13.612], [2.057, 8.018, 0.222], [12.173, 14.642, 1.359], [8.265, 4.691, 5.358], [2.857, 9.525, 7.681], [15.074, 11.626, 5.607], [3.952, 11.656, 11.008], [7.833, 1.396, 2.719], [4.853, 5.605, 13.085], [8.471, 4.401, 14.728], [6.378, 0.986, 14.064], [10.763, 4.815, 7.946], [10.024, 8.955, 7.848], [4.806, 10.204, 13.181], [13.836, 6.058, 1.501], [1.935, 0.259, 6.238], [8.3, 8.212, 13.467], [6.587, 14.564, 11.827]]}}, "structure_relaxed_by_dft": {"cubic_cell_side_angstrom": 15.277, "positions_angstrom": {"Si": [[8.535, 8.892, 1.776], [4.973, 5.099, 10.629], [10.35, 0.088, 11.32], [0.734, 13.613, 15.141], [3.197, 11.824, 1.29], [2.697, 10.44, 14.755], [15.189, 6.038, 3.76], [7.904, 11.197, 4.694], [0.408, 10.222, 7.579], [2.142, 10.137, 10.195], [12.311, 7.925, 1.885], [11.183, 11.106, 3.478], [5.24, 13.37, 6.42], [8.041, 3.04, 10.869], [6.167, 0.85, 4.862], [1.305, 2.28, 13.82], [8.297, 2.418, 13.146], [5.933, 4.649, 4.694], [11.089, 7.023, 8.892], [3.781, 6.446, 3.432], [2.759, 8.421, 2.698], [2.636, 14.911, 14.747], [8.772, 13.645, 11.44], [13.093, 8.04, 9.556], [12.739, 3.128, 4.536], [9.421, 2.904, 4.394], [7.39, 5.888, 12.976], [13.919, 14.685, 14.709], [8.26, 5.385, 10.865], [14.746, 0.412, 6.273], [0.958, 5.901, 11.291]], "Te": [[10.112, 12.165, 5.489], [10.07, 7.024, 1.157], [13.593, 13.516, 6.844], [12.0, 8.835, 4.229], [13.637, 5.287, 5.677], [2.365, 1.767, 0.795], [9.684, 1.707, 9.506], [2.693, 5.291, 9.476], [4.24, 10.426, 3.122], [4.397, 2.626, 4.936], [13.693, 1.856, 8.091], [4.905, 14.057, 3.977], [6.56, 8.677, 0.252], [0.076, 11.576, 9.669], [5.647, 2.71, 10.131], [1.251, 13.075, 2.286], [10.446, 1.175, 13.576], [12.728, 13.119, 13.052], [6.607, 6.614, 9.386], [5.832, 5.492, 2.297], [11.108, 1.65, 5.825], [1.77, 8.272, 11.918], [12.035, 10.47, 8.787], [2.918, 13.066, 7.456], [6.851, 15.198, 7.149], [2.376, 2.459, 8.141], [7.777, 10.221, 11.012], [14.707, 1.569, 4.0], [13.352, 9.573, 0.285], [7.838, 8.724, 4.182], [1.956, 4.723, 3.006], [14.083, 1.823, 13.888], [4.686, 13.604, 0.205], [13.649, 7.425, 13.758], [0.745, 8.415, 4.262], [9.505, 11.607, 12.719], [4.548, 6.459, 5.85], [8.079, 12.603, 9.275], [12.669, 14.558, 10.687], [15.052, 7.808, 7.981], [7.301, 12.604, 2.648], [13.968, 5.427, 10.474], [6.201, 11.044, 6.55], [10.357, 6.659, 11.355], [13.228, 12.299, 2.617], [0.539, 1.285, 9.827], [1.369, 4.82, 13.613], [12.798, 9.221, 11.758], [9.6, 11.211, 1.415], [11.109, 3.714, 2.664], [2.647, 0.631, 12.394], [0.649, 11.522, 13.692], [2.195, 8.089, 0.277], [12.331, 14.678, 1.439], [8.176, 4.551, 5.889], [2.961, 9.765, 7.803], [14.925, 11.491, 5.506], [3.762, 11.84, 11.134], [7.913, 1.361, 3.107], [4.896, 5.701, 13.104], [8.528, 4.4, 14.679], [6.397, 1.063, 14.015], [11.049, 4.795, 7.941], [10.024, 8.923, 7.645], [4.758, 10.366, 13.209], [13.85, 5.894, 1.612], [2.059, 0.258, 6.225], [8.396, 8.22, 13.316], [6.482, 14.648, 11.802]]}}, "run_times": ["melt and quench on a learned NEP in LAMMPS, and an anneal on PET-MAD-S 1.6, 6 runs (100 atoms): 1,077 to 1,405 s each on 4 vCPUs (AMD EPYC).", "r²SCAN+rVV10 relaxation in VASP, 6 runs (100 atoms): 522 to 2,433 s each on 16 vCPUs (AMD EPYC, Intel Xeon).", "r²SCAN response to a field in VASP, 4 runs (100 atoms): 2,387 to 3,857 s each on 16 vCPUs (AMD EPYC).", "r²SCAN+rVV10 force constants in VASP, 4 runs (100 atoms): 604 to 916 s each on 16 vCPUs (AMD EPYC, Intel Xeon).", "r²SCAN+rVV10 elastic constants in VASP, 6 runs (100 atoms): 833 to 2,033 s each on 16 vCPUs (AMD EPYC, Intel Xeon).", "HSE06 levels in VASP, 4 runs (100 atoms): 174 to 282 s each on 16 vCPUs (AMD EPYC, Intel Xeon).", "r²SCAN optical spectrum in VASP, 4 runs (100 atoms): 608 to 841 s each on 16 vCPUs (AMD EPYC)."]}